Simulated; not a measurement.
{"formula": "HgCdSe2", "space_group": "Pmn2_1", "property": "refractive index and optical absorption", "method": {"name": "r²SCAN+rVV10 by independent particles, moved to HSE06's gap, without excitons, local fields, phonons or spin–orbit coupling", "program": "dft"}, "notes": ["The remaining notes are on the crystal's structure and ground state.", "With spin–orbit coupling a gap in r²SCAN+rVV10 is usually too narrow, so it needn't be nearer the real one than the gap without."], "caution": "Some of these results are doubtful; see the notes after them.", "values": {"refractive_index_at_589_nm": null, "onset_of_direct_absorption_at_1_per_μm_eV": null}, "structure": {"cell": {"a": 4.333, "b": 8.648, "c": 6.125}, "sites": [["Hg", "2a", 0, 0.1281, 0], ["Cd", "2a", 0, 0.6259, -0.0004], ["Se", "2a", 0, 0.3781, 0.2531], ["Se", "2a", 0, 0.8751, 0.2482]], "relaxed_in": "r²SCAN+rVV10", "starting_structure": "a calculated one from the Alexandria database"}, "ground_state": {"method": "r²SCAN+rVV10", "program": "dft", "energy_above_hull_meV_per_atom": 16, "magnetic_order": "none"}, "notes_on_the_results": {"notes": ["The unshifted direct gap is under 0.15 eV. The dipoles grow as one over that gap, and a shift doesn't shrink them, so the absorption near the edge can be far too high. So none of the figures in these notes is given as a value.", "Optical spectrum by independent particles, in the DFT code with r²SCAN+rVV10, without excitons, local fields, phonons or spin–orbit coupling. Every transition is moved up by 0.49 eV, which makes the least direct gap 0.61 eV, as in HSE06. That is also its band gap.", "The transition across r²SCAN+rVV10's least direct gap, at Γ, is allowed: its Kane energy 2|p|²/m is 9.07 eV, as a mean over polarisations (9.2 along a, 9.0 along b and 9.1 along c). That is summed over the 3 transitions within about 0.03 eV of the lowest.", "Averaged over polarisations, absorption reaches 1 per μm (10⁴ cm⁻¹) at 0.64 eV, which is 0.04 eV above the band gap of 0.61 eV, and 10 per μm at 2.00 eV. At 589 nm (2.10 eV) it is 11 per μm.", "The polarisations' onsets lie close together: their spread, from where one reaches 1 per μm to where all do, is 0.04 eV.", "Up to 8 eV, the mean ε₂ has peaks of 7.4 at 3.5 eV, 10 at 6.1 eV and 8.3 at 7.5 eV.", "With the ions held, the mean permittivity is 8.76 in the static limit, for a long-wave index of 2.96 and a birefringence of 0.057. At 589 nm the mean refractive index is 2.90 (2.95 along a, 2.87 along b and 2.89 along c), with a birefringence of 0.081. That photon's energy lies above the direct gap, so the index there is the real part of a complex one, and can change fast with the wavelength. The mean index doesn't rise from 656 nm to 486, where it is 2.88 and 2.84, so it has no Abbe number.", "Sunlight (AM1.5G) offers 62.0 mA/cm² above the band gap of 0.61 eV, of which a film 500 nm thick on a mirror, with no reflection at its front, absorbs 60.6. With only the radiative loss of a perfect absorber with that gap, the film's efficiency would be 18.8%.", "The shift exceeds the gap that it corrects, so the strength of the absorption near the edge is uncertain.", "The remaining notes are on the crystal's structure and ground state.", "In r²SCAN+rVV10, a gap as narrow as this crystal's is often half the real one, or less."], "on_the_method": {"known_error": "Our tests don't cover a spectrum that fails its checks."}}, "run_times": {"this_property": ["HSE06 single point with band energies, 2 runs (8 atoms, 108 k-points): 51 s (bands at 1 k-point) and 78 s (bands at 5 k-points) on 16 vCPUs (AMD EPYC).", "r²SCAN+rVV10 single point with independent-particle optics, 2 runs (8 atoms, 140 k-points): 32 s (1 k-point for the optics, 11 empty bands) and 22 min (42 empty bands) on 4 vCPUs (AMD EPYC).", "Together these used 2.1 vCPU-hours."]}}